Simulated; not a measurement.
{"formula": "SrAg2SnF8", "space_group": "P2/m", "property": "Bader charges", "method": {"name": "r²SCAN, with Bader's analysis of the density", "program": "our DFT code", "known_error": "In our tests on over 100 crystals, our DFT code's and VASP's mean charges of an element differed by 0.01 e in the median, and by about 0.3 e at most, in perchlorates, where our DFT code's match a calculation with all the electrons."}, "notes": ["Sites are numbered by element in the order of the structure's list, and are given only where an element's atoms differ by 0.05 e or more.", "A Bader charge is not an oxidation state: in a salt it's usually smaller, and in an alloy it also counts how the atoms share the space.", "Our own script averages the atoms' charges, and gives any maximum of the density on a bond between two like atoms of a non-metal or metalloid to those atoms.", "The values leave out spin–orbit coupling.", "The remaining notes are on the crystal's structure and ground state.", "r²SCAN puts Cu's and Ag's filled d levels too high, so such a compound's gap is typically 1 to 2 eV too narrow, and can close."], "structure": {"cell": {"a": 4.256, "b": 7.567, "c": 5.656, "beta": 96.45}, "sites": [["Ag", "2i", 0, 0.2464, 0], ["Sr", "1g", 0.5, 0, 0.5], ["Sn", "1h", 0.5, 0.5, 0.5], ["F", "2m", -0.0111, 0, 0.2589], ["F", "2n", 0.0966, 0.5, 0.2908], ["F", "4o", 0.4068, 0.2976, 0.7081]], "relaxed_in": "r²SCAN", "starting_structure": "a calculated one from the Alexandria database"}, "values": {"mean_charges_e": {"Ag": 0.8, "Sr": 1.74, "Sn": 2.82, "F": -0.77}, "charges_of_unlike_sites_e": {"F1": -0.81, "F2": -0.75, "F3": -0.77}, "mean_basin_volumes_Å3": {"Ag": 20.1, "Sr": 17.2, "Sn": 9.4, "F": 14.1}}, "ground_state": {"method": "r²SCAN", "program": "our DFT code", "energy_above_hull_meV_per_atom": 55, "magnetic_order": "none"}, "run_times": {"this_property": ["Our DFT code, r²SCAN single point with Bader charges (12 atoms, 216 k-points): 20 s on 4 vCPUs (AMD EPYC)."]}}